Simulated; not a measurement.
{"formula": "C5H4O2N4", "space_group": "P-1", "property": "effective masses", "method": {"name": "r²SCAN+rVV10 without spin–orbit coupling or phonons, as the bare bands' conductivity masses, averaged over each edge's carriers at 300 K", "program": "The DFT code and BoltzTraP2 26.3.1"}, "notes": ["A carrier's mass is the harmonic mean over directions.", "The distance to the next band is the least at one k-point, among the states within 0.1 eV of the edge.", "Coordinates of k are in the reciprocal axes of the conventional cell.", "The remaining notes are on the crystal's structure and ground state.", "In a crystal of molecules, the gap in r²SCAN+rVV10 was typically 35 to 45% narrower than by G₀W₀ in our tests."], "caution": "The crystal's structure or ground state is in some doubt; see the notes after the results.", "structure": {"cell": {"a": 6.669, "b": 6.678, "c": 7.33, "alpha": 98.42, "beta": 111.73, "gamma": 108.68}, "sites": [["C", "2i", 0.0543, 0.2546, 0.0174], ["C", "2i", 0.0664, 0.2453, 0.8349], ["C", "2i", 0.1531, 0.302, 0.3734], ["C", "2i", 0.251, 0.7614, 0.8685], ["C", "2i", 0.2926, 0.7972, 0.2278], ["H", "2i", 0.1311, 0.7447, 0.5607], ["H", "2i", 0.2149, 0.2645, 0.8026], ["H", "2i", 0.3841, 0.3262, 0.2476], ["H", "2i", 0.4736, 0.8159, 0.2991], ["O", "2i", 0.2948, 0.345, 0.5523], ["O", "2i", 0.4474, 0.772, 0.9038], ["N", "2i", 0.0829, 0.7372, 0.6799], ["N", "2i", 0.1517, 0.7857, 0.3151], ["N", "2i", 0.1736, 0.7724, 0.0213], ["N", "2i", 0.2118, 0.2901, 0.2149]], "relaxed_in": "r²SCAN+rVV10", "starting_structure": "a measured one from the Crystallography Open Database"}, "values": {"electron_mass_mₑ": 4.5, "electron_masses_by_direction_mₑ": {"at 19° from c": 2.6, "at 14° from [1−10]": 4.8, "at 15° from [111]": 14}, "electron_density_of_states_mass_mₑ": 6.2, "effective_density_of_conduction_states_at_300_K_per_cm3": 3.9e+20, "conduction_bottom_at": "near k = (−0.16, 0.45, 0.41)", "distance_to_the_next_conduction_band_eV": 0.07, "hole_mass_mₑ": 5.0, "hole_masses_by_direction_mₑ": {"at 20° from the normal to the ab plane": 2.6, "at 20° from the normal to the ac plane": 7.5, "at 20° from a": 12}, "hole_density_of_states_mass_mₑ": 4.8, "effective_density_of_valence_states_at_300_K_per_cm3": 2.6e+20, "valence_top_at": "zone-boundary point k = (0, 0.5, −0.5)", "distance_to_the_next_valence_band_eV": 0.07}, "ground_state": {"method": "r²SCAN+rVV10", "program": "dft", "energy_above_hull_meV_per_atom": 135, "magnetic_order": "none"}, "notes_on_the_results": {"notes": ["The remaining notes are on the crystal's structure and ground state.", "Learned potentials relaxed some other structures of this formula and put them higher, and DFT didn't calculate them, so one may still be lower."], "on_the_method": {"known_error": "We have no test on crystals of molecules or on bands as narrow as its electrons' and holes', whose masses depend strongly on the functional, and whose real carriers often hop as small polarons."}}, "run_times": {"this_property": ["r²SCAN+rVV10 single point with band energies, 6 runs (30 atoms, 48 k-points): from 9 s (bands at 1 k-point) to 27 s (bands at 320 k-points) on 16 vCPUs, summing to 1.8 min.", "BoltzTraP2, band interpolation and Boltzmann transport (30 atoms, 4 bands, 464 irreducible k-points): 10 s on 4 vCPUs (AMD EPYC).", "Together these used 29 vCPU-minutes."]}}